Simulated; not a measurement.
{"formula": "Pb5Zr3Ti2O15", "space_group": "Cm", "property": "elastic stiffness", "method": {"name": "r²SCAN, from the stresses under small strains with the atoms relaxed, at 0 K", "program": "dft", "known_error": "In our tests of r²SCAN on semiconductors and insulators without moments, the bulk modulus was typically 6% from the measured one (167 crystals), and the shear modulus 4%, mostly too high (57)."}, "notes": ["The values leave out spin–orbit coupling.", "The remaining notes are on the crystal's structure and ground state.", "In a wide-gap oxide of Ti, V, Nb, Ta, Mo or W, the gap in r²SCAN is typically 0 to 15% below the measured edge of absorption, by our tests.", "With spin–orbit coupling a gap in r²SCAN is usually too narrow, so it needn't be nearer the real one than the gap without."], "caution": "Some of these results are doubtful; see the notes after them.", "values": {"bulk_modulus_GPa": null, "shear_modulus_GPa": null, "young_modulus_GPa": null, "poisson_ratio": null, "elastically_stable": null, "elastic_constants_GPa": null, "density_g_per_cm3": 7.89}, "structure": {"cell": {"a": 17.286, "b": 5.779, "c": 7.194, "beta": 105.52}, "sites": [["Pb", "2a", 0, 0, 0], ["Pb", "2a", 0.1833, 0, 0.8013], ["Pb", "2a", 0.3999, 0, 0.6043], ["Pb", "2a", 0.5895, 0, 0.4035], ["Pb", "2a", 0.7812, 0, 0.1879], ["Zr", "2a", 0.3885, 0, 0.0543], ["Zr", "2a", 0.7892, 0, 0.6551], ["Zr", "2a", 0.9903, 0, 0.454], ["Ti", "2a", 0.1926, 0, 0.2646], ["Ti", "2a", 0.5919, 0, 0.8634], ["O", "2a", 0.0918, 0, 0.3165], ["O", "2a", 0.2809, 0, 0.1229], ["O", "2a", 0.4908, 0, 0.9157], ["O", "2a", 0.6837, 0, 0.729], ["O", "2a", 0.8813, 0, 0.5072], ["O", "4b", 0.0426, 0.2635, 0.6335], ["O", "4b", 0.1386, 0.2482, 0.021], ["O", "4b", 0.236, 0.2525, 0.4132], ["O", "4b", 0.3436, 0.2383, 0.8215], ["O", "4b", 0.4469, 0.2581, 0.2245]], "relaxed_in": "r²SCAN", "starting_structure": "a calculated one from the Materials Project"}, "ground_state": {"method": "r²SCAN", "program": "dft", "energy_above_hull_meV_per_atom": 33, "magnetic_order": "none"}, "notes_on_the_results": {"notes": ["A strain of about 1% moves atoms by up to 0.21 Å, too far for the stresses to be taken as linear in it, so there are no reliable elastic constants. The crystal is very soft along that motion, or unstable. Atoms of the site Pb5, counting that element's sites in the structure's order, move furthest, one of them roughly along b, under the strain ε₂ = +1%, ε₄ = −1.5% (x along a and y in the plane of a and b).", "A linear fit to the stresses all the same gives, in GPa, C₁₁ = 218, C₁₂ = 105, C₁₃ = 91.6, C₂₂ = 218, C₂₃ = 50.6, C₃₃ = 167, C₄₄ = −25.5, C₅₅ = 44.9, C₆₆ = 66.1, C₁₅ = 32.7, C₂₅ = −10.3, C₃₅ = −18.5, C₄₆ = −14.3 (atoms relaxed under strains of about 1%, x along a and y in the plane of a and b). By those the crystal would be mechanically unstable, but such a fit can't show that it is. These numbers may be far off, and don't count as results."]}, "run_times": {"this_property": ["r²SCAN relaxation in a fixed cell for the elastic constants, 4 runs (25 atoms, 60 k-points): from 1.9 min (6 steps) to 6.8 min (7 steps) on 4 vCPUs (Intel Xeon), summing to 16 min.", "r²SCAN relaxation in a fixed cell for the elastic constants, 3 runs (25 atoms, 60 k-points): from 5 s (6 steps) to 6 s (7 steps) on one H100 GPU, summing to 16 s.", "r²SCAN relaxation in a fixed cell for the elastic constants (25 atoms, 60 k-points, 8 steps): 55 s on 16 vCPUs (AMD EPYC).", "Together these used 77 vCPU-minutes and 16 s of an H100."]}}